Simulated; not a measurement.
{"formula": "La8GaSb5", "space_group": "I-4", "property": "Mössbauer parameters", "of": {"nucleus": "121Sb"}, "method": {"name": "r²SCAN+rVV10", "program": "dft", "known_error": "In our tests its isomer shifts missed 16 measured ones by 0.5 mm/s on average, and its quadrupole couplings missed 83 measured ones of various elements, three of them Sb's, by 10% in the median."}, "notes": ["The parameters are for atoms at rest. Velocities are for the γ ray of 37.13 keV. The coupling is eQVzz, for the ground level's tabulated quadrupole moment Q of −543 mb (Stone, IAEA, INDC(NDS)-0833, 2021). A site's number counts its element's sites in the structure's order.", "The isomer shift is against InSb, from the density at the nucleus by a straight line that is fitted to the measured shifts of 16 sites. In our tests that line put InSb itself at +0.47 mm/s, and not at zero. How well it ranks similar crystals hasn't been tested.", "Spin–orbit coupling is left out, which can move the gradients at and beside Sb. In our tests it moved some heavy elements' by next to nothing, and Bi's in Bi₂Se₃ by over half."], "values": {"sites": {"Sb1": {"isomer_shift_mm_per_s": 1.25, "quadrupole_coupling_mm_per_s": -2.94, "Vzz_1e21_V_per_m2": 6.71, "asymmetry": 0, "Vzz_axis": "along c"}, "Sb2": {"isomer_shift_mm_per_s": 1.24, "quadrupole_coupling_mm_per_s": -2.81, "Vzz_1e21_V_per_m2": 6.42, "asymmetry": 0.45, "Vzz_axis": "at right angles to c"}}, "mean_isomer_shift_mm_per_s": 1.24}, "structure": {"cell": {"a": 9.612, "c": 9.713}, "sites": [["La", "8g", 0.07, 0.3114, 0.9476], ["La", "8g", 0.0715, 0.1779, 0.3005], ["Ga", "2a", 0, 0, 0], ["Sb", "2c", 0, 0.5, 0.25], ["Sb", "8g", 0.1215, 0.2504, 0.6237]], "relaxed_in": "r²SCAN+rVV10", "starting_structure": "a calculated one from the Alexandria database"}, "ground_state": {"method": "r²SCAN+rVV10", "program": "dft", "energy_above_hull_meV_per_atom": 8, "magnetic_order": "none"}, "notes_on_the_results": {"notes": ["By Löwdin's projections, Sb1's valence shell holds 1.51 s and 3.80 p electrons, of which the p orbital along the axis of Vzz holds 1.27 electrons, and the two across it 1.26 each on average; Sb2's valence shell holds 1.51 s and 3.78 p electrons, of which the p orbital along the axis of Vzz holds 1.25 electrons, and the two across it 1.27 each on average. These counts move charge from anions to cations, so they compare only between sites with like neighbours, and to about 0.03 electron. In our tests an imbalance of under 0.2 electron followed the gradient poorly. In a few test crystals an s electron was worth about −19 mm/s of shift, and a p electron +1."]}, "run_times": {"this_property": ["r²SCAN+rVV10 single point with electric field gradients, 2 runs (14 atoms): 24 s (192 k-points) and 42 s (500 k-points) on 16 vCPUs (AMD EPYC).", "r²SCAN+rVV10 single point (14 atoms, 192 k-points): 33 s on 16 vCPUs (AMD EPYC).", "Together these used 26 vCPU-minutes."]}}